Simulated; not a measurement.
{"formula": "Ca3TeS2", "space_group": "Immm", "property": "effective masses", "method": {"name": "r²SCAN+rVV10 without spin–orbit coupling or phonons, as the bare bands' conductivity masses, averaged over each edge's carriers at 300 K", "program": "The DFT code and BoltzTraP2 26.3.1", "known_error": "In our tests against HSE06 with spin–orbit coupling, r²SCAN's mean masses were 8% off for the electrons of 12 semiconductors and 13% off for the holes of nine, which were mostly too light."}, "notes": ["A carrier's mass is the harmonic mean over directions.", "The distance to the next band is the least at one k-point, among the states within 0.1 eV of the edge.", "Spin–orbit coupling on its heavy atoms can change the masses markedly.", "Coordinates of k are in the reciprocal axes of the conventional cell.", "The remaining notes are on the crystal's structure and ground state.", "The gap in r²SCAN+rVV10 is typically 20 to 30% too narrow, by our tests."], "values": {"electron_mass_mₑ": 0.42, "electron_masses_by_direction_mₑ": {"along b": 0.33, "along a": 0.46, "along c": 0.5}, "electron_density_of_states_mass_mₑ": 0.87, "effective_density_of_conduction_states_at_300_K_per_cm3": 2e+19, "conduction_bottom_at": "zone-boundary point k = (0.5, 0, 0.5)", "distance_to_the_next_conduction_band_eV": 0.54, "hole_mass_mₑ": 0.49, "hole_masses_by_direction_mₑ": {"along a": 0.22, "along c": 1.1, "along b": 1.3}, "hole_density_of_states_mass_mₑ": 0.63, "effective_density_of_valence_states_at_300_K_per_cm3": 1.3e+19, "valence_top_at": "Γ", "distance_to_the_next_valence_band_eV": 0.38}, "structure": {"cell": {"a": 4.148, "b": 5.966, "c": 12.539}, "sites": [["Ca", "2a", 0, 0, 0], ["Ca", "4i", 0, 0, 0.3163], ["Te", "2d", 0.5, 0, 0.5], ["S", "4j", 0.5, 0, 0.165]], "relaxed_in": "r²SCAN+rVV10", "starting_structure": "a calculated one from the Alexandria database"}, "ground_state": {"method": "r²SCAN+rVV10", "program": "dft", "energy_above_hull_meV_per_atom": 65, "magnetic_order": "none"}, "run_times": {"this_property": ["r²SCAN+rVV10 single point with band energies (6 atoms, 64 k-points, bands at 65 k-points): 10 s on 4 vCPUs (AMD EPYC).", "r²SCAN+rVV10 single point with band energies, 5 runs (6 atoms, 64 k-points): from 7 s (bands at 260 k-points) to 9 s (bands at 256 k-points) on 16 vCPUs (AMD EPYC), summing to 39 s.", "BoltzTraP2, band interpolation and Boltzmann transport (6 atoms, 4 bands, 744 irreducible k-points): 40 s on 4 vCPUs (AMD EPYC).", "Together these used 14 vCPU-minutes."]}}